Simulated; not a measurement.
{"property": "XPS core-level shifts at a defect", "host": "wurtzite BeO", "formula": "BeO", "space_group": "P6_3mc", "defect": "B on a site of Be next to an interstitial H", "symbol": "B_Be–H_i(0)", "charge": 0, "series": ["Core-level shifts of B in wurtzite BeO", "Core-level shifts of the host's atoms around a guest on a site of Be next to an interstitial H in wurtzite BeO"], "method": "Every value is calculated by DFT, and not measured, in the plane-wave PAW program VASP 6.6.1. The cell has 224 sites, on a lattice from r²SCAN in our DFT code, with one mean-value k-point, a cutoff of 410 eV and the PAW files B_GW, Be_GW, H and O. The start is the lowest state of this charge in an earlier search of many sites, shapes and spins, in r²SCAN and HSE06. Its relaxation is in the meta-GGA r²SCAN, as a closed shell. That state's bonds, charges and core levels are used to choose at most three atoms, within 5.5 Å of the defect. On that structure, r²SCAN, the screened hybrid HSE06 and the GGA PBEsol give each one's binding energy as the difference of two total energies (ΔSCF), without and with a whole core hole. Its electron leaves the cell, the valence electrons relax, and the atoms and the other core electrons are held. The hole has no spin, and there is no spin–orbit coupling. Such an energy holds a constant of the PAW file, so only its shift is given, from a reference in the same supercell. Our own code aligns each cell with the perfect one by its far atoms' core levels, and takes out the potential of a charged defect's images, as Kumagai and Oba's point charges (Phys. Rev. B 89, 195205) in the crystal's calculated static permittivity. Bader charges are from critic2, with the smooth valence density summed in the whole density's basins, so they can differ from all-electron ones. The warm-ups start from neutral atoms' density, which in a charged cell draws a harmless warning from VASP's mixer (BRMIX).", "definitions": "A positive shift is to a higher binding energy. It's that between two peaks of one sample, with one Fermi level, in the limit of few defects. A defect that moves the Fermi level also moves all the peaks together, which isn't counted. A charged defect's own potential is counted, with no screening by free carriers or by a nearby defect of the other sign. The initial-state part is from the Kohn–Sham core level in the ground state, and the screening part is the rest, which is negative where the electrons screen the hole better than at the reference. The final state is the one that an SCF with a closed shell reached, and there are no satellites, widths or intensities. Few atoms lie beside a dilute defect, so a shift doesn't show that its peak could be seen. A small v is a vacancy.", "lab_check": "This method missed its lab check, whose mark was a mean miss of 25%. On 36 shifts of a host's atom with one or two known bonds changed, r²SCAN's mean miss was 0.63 eV, or 56% of the measured shifts' mean size (59% in HSE06 and 52% in PBEsol). Of the 34 that were measured at 0.3 eV or more, it gave 33 the right sign and 1 almost no shift, but it gave the smaller shift of Si–H in silicon the wrong sign. All are lines of O, C, Si, Ge or As, so no metal's line was checked, and none was measured at a lone defect in a bulk crystal. They are of the same bond at a surface, at an interface or in a film, where its strain, screening and charge differ. Our shift was too large in 13 of the 14 where our defect was charged (mostly O–H), and too small in 15 of the 22 where it was neutral. On 6 shifts between two forms of a guest, mostly in heavily doped or implanted samples, r²SCAN's mean miss was 2.55 eV (89%), with every sign right. Most of that miss is from two shifts in SiO₂ between forms of opposite charge, which it made about 2.5 times too large.", "known_error": "In our tests in r²SCAN, a cell about twice as large moved 35 shifts at 16 charged defects by a mean 0.02 eV (1.5% of their mean size) and at most 0.08, and 12 shifts at 6 neutral ones by a mean 0.04 eV (6%) and at most 0.15, at a deep defect in silicon. A cutoff of 600 eV with harder PAW files for the light elements moved 20 shifts by a mean 0.01 eV (0.7%). Like atoms' core levels in the perfect cells differ by up to 0.04 eV, and mostly by under 0.01, so a shift of under 0.1 eV means little. Searching 61 defects again, with three times the random moves, found a lower state at 7 of their 183 stable charges (4%).", "notes": ["H has no core level.", "In our test on one pair of gas molecules, the frozen core of this PAW file for B made the B 1s shift 7% larger than all-electron ΔSCF's in PySCF."], "lines": [{"line": "B 1s", "atom": "B2", "which": "the defect's own B", "neighbours_in_r²SCAN": "1 H at 1.14 Å and 3 O at 1.51 to 1.52 Å", "Bader_charge_in_r²SCAN_e": 2.25, "against": "the line of B_Be(+1) in the same crystal", "shift_eV": {"r²SCAN": -2.35, "HSE06": -2.35, "PBEsol": -2.29}, "agreement_between_methods": "The three methods agree on the sign. They span 0.06 eV, or 3% of their mean size.", "parts_in_r²SCAN_eV": {"initial_state": -1.99, "screening": -0.36}, "alignment_and_images_included_in_r²SCAN_eV": -0.48, "reference_sites_in_r²SCAN": [{"neighbours": "4 O at 1.51 Å", "Bader_charge_e": 2.37}]}, {"line": "O 1s", "atom": "O5", "which": "the O whose bonds the defect changes most, or one of several such, which is on or near a site of its own, 1.5 Å from the nearest part of the defect", "neighbours_in_r²SCAN": "1 B at 1.52 Å and 3 Be at 1.67 to 1.73 Å", "Bader_charge_in_r²SCAN_e": -1.68, "against": "the line of O in the perfect crystal", "shift_eV": {"r²SCAN": 0.76, "HSE06": 0.78, "PBEsol": 0.75}, "agreement_between_methods": "The three methods agree on the sign. They span 0.03 eV, or 4% of their mean size.", "parts_in_r²SCAN_eV": {"initial_state": 0.96, "screening": -0.2}, "alignment_and_images_included_in_r²SCAN_eV": 0.03, "reference_sites_in_r²SCAN": [{"neighbours": "4 Be at 1.64 to 1.65 Å", "Bader_charge_e": -1.72}]}, {"line": "O 1s", "atom": "O14", "which": "of the O at and around the defect, the one with the largest initial-state shift, which is on or near a site of its own, 2.4 Å from the nearest part of the defect", "neighbours_in_r²SCAN": "3 Be at 1.57 Å", "Bader_charge_in_r²SCAN_e": -1.68, "against": "the line of O in the perfect crystal", "shift_eV": {"r²SCAN": -1.41, "HSE06": -1.43, "PBEsol": -1.37}, "agreement_between_methods": "The three methods agree on the sign. They span 0.06 eV, or 4% of their mean size.", "parts_in_r²SCAN_eV": {"initial_state": -1.36, "screening": -0.05}, "alignment_and_images_included_in_r²SCAN_eV": 0.03, "reference_sites_in_r²SCAN": [{"neighbours": "4 Be at 1.64 to 1.65 Å", "Bader_charge_e": -1.72}]}], "structure_in_r²SCAN": {"shape": "One H lies between the sites, with 1 B at 1.14 Å, 2 Be at 1.60 Å and 3 O at 1.90 to 1.94 Å. One B lies 0.65 Å from a 4-fold site of Be, with 1 H at 1.14 Å and 3 O at 1.51 to 1.52 Å. Those two atoms are 1.14 Å apart.", "largest_force_eV_per_Å": 0.03, "nearest_and_most_shifted_atoms": {"columns": "atom, x, y and z (Å from the defect's middle), Bader charge (e), and initial-state shift (eV; B 1s, Be 1s and O 1s) from its own site in the perfect crystal, or for one of the defect's own atoms from its reference", "rows": ["H1 0.460 0.266 0.208 -0.74 –", "B2 -0.460 -0.266 -0.208 +2.25 -1.99", "O3 -1.033 0.908 -0.958 -1.68 +0.86", "O4 0.269 -1.349 -0.959 -1.68 +0.86", "O5 -0.995 -0.574 1.179 -1.68 +0.96", "Be6 1.725 -0.522 -0.386 +1.73 +0.73", "Be7 0.411 1.756 -0.385 +1.73 +0.73", "O8 1.756 -0.595 1.299 -1.71 +0.06", "O9 0.362 1.819 1.299 -1.71 +0.06", "O10 1.783 1.030 -1.001 -1.72 -0.09", "Be11 1.721 0.994 1.813 +1.72 +0.20", "Be12 0.397 -1.377 1.811 +1.72 +0.39", "Be13 -0.994 1.033 1.811 +1.72 +0.39", "O14 -2.467 -1.424 -0.991 -1.68 -1.36", "Be15 -1.014 0.942 -2.629 +1.72 +0.13", "Be16 0.309 -1.350 -2.630 +1.72 +0.13", "Be17 -3.686 -0.608 -0.438 +1.72 -0.49", "Be18 -2.370 -2.888 -0.438 +1.72 -0.49"]}, "references": {"B_Be(+1)": "One B lies on a 4-fold site of Be, with 4 O at 1.51 Å."}, "primitive_cell_Å": ["2.6907 0.0000 0.0000", "-1.3454 2.3303 0.0000", "0.0000 0.0000 4.3706"], "supercell_matrix": [[-3, -5, 1], [-5, -3, -1], [4, 1, -2]], "nearest_image_Å": 12.5}, "run_times": ["r²SCAN relaxation in VASP, with core levels and a triplet's single point, 2 runs (224 to 225 atoms): 412 to 806 s each on 16 vCPUs (AMD EPYC).", "r²SCAN relaxation of the perfect cell in VASP, with core levels (224 atoms): 248 s on 16 vCPUs (AMD EPYC).", "r²SCAN single point in VASP, and its Bader charges in critic2, 3 runs (224 to 225 atoms): 185 to 473 s each on 16 vCPUs (AMD EPYC).", "r²SCAN single points without a core hole and with each, in VASP, from a semilocal warm-up, 3 runs (224 to 225 atoms): 407 to 985 s each on 16 vCPUs (AMD EPYC, Intel Xeon).", "HSE06 single point without a core hole, in VASP, from a semilocal warm-up, 3 runs (224 to 225 atoms): 749 to 1,216 s each on 16 vCPUs (AMD EPYC, Intel Xeon).", "HSE06 single point with a core hole, in VASP, from a semilocal warm-up, 5 runs (224 to 225 atoms): 625 to 1,101 s each on 16 vCPUs (AMD EPYC, Intel Xeon).", "PBEsol single points without a core hole and with each, in VASP, from a semilocal warm-up, 3 runs (224 to 225 atoms): 247 to 380 s each on 16 vCPUs (AMD EPYC).", "PBEsol single point without a core hole, in VASP, from a semilocal warm-up (224 atoms): 63 s on 16 vCPUs (AMD EPYC)."]}